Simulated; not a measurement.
{"formula": "Ca3AcTi4O12", "space_group": "Pm", "property": "electric field gradients and quadrupole couplings", "method": {"name": "r²SCAN+U (U = 1.4 eV on Ti)", "program": "dft", "known_error": "In our tests on 74 crystals, none a known magnet or with a U, 83 quadrupole couplings lay typically 10% from the measured ones, but small ones can be far off, and in four salts with nearly degenerate d orbitals Fe's Mössbauer splittings were mostly 1.6 to 3 times too large."}, "notes": ["The gradients are for atoms at rest. Vzz is the tensor's principal value of largest size. A coupling is the size of eQVzz/h, for the isotope's tabulated quadrupole moment Q (Stone, IAEA, INDC(NDS)-0833, 2021). A site's number counts its element's sites in the structure's order.", "We haven't compared a gradient at Ac with measurement, so the known error doesn't cover it.", "The gradients are those of the magnetic state, whose order, uneven filling of the orbitals or slight distortion can give a site a gradient or an asymmetry that the structure's symmetry forbids. Where it makes a site's atoms differ, the largest is given. An NQR line leaves out the hyperfine field of that order, which would split it.", "The values leave out spin–orbit coupling.", "The remaining notes are on the crystal's structure and ground state.", "r²SCAN+U can choose the wrong magnetic order, or give one to a crystal that really has none."], "caution": "Some of these results are doubtful; see the notes after them.", "structure": {"cell": {"a": 5.464, "b": 7.781, "c": 5.497, "beta": 90.12}, "sites": [["Ca", "1a", 0, 0, 0], ["Ca", "1a", 0.4892, 0, 0.5081], ["Ca", "1b", 0.4984, 0.5, 0.5718], ["Ac", "1b", 0.9903, 0.5, 0.0591], ["Ti", "2c", 0.4951, 0.2422, 0.0397], ["Ti", "2c", 0.9931, 0.243, 0.538], ["O", "1a", 0.5662, 0, 0.0727], ["O", "1a", 0.9237, 0, 0.5413], ["O", "1b", 0.063, 0.5, 0.5456], ["O", "1b", 0.449, 0.5, 0.0117], ["O", "2c", 0.2049, 0.2165, 0.251], ["O", "2c", 0.2772, 0.2084, 0.7576], ["O", "2c", 0.7052, 0.2907, 0.3282], ["O", "2c", 0.7777, 0.2677, 0.8234]], "relaxed_in": "r²SCAN+U (U = 1.4 eV on Ti)", "starting_structure": "a guess, made by putting other elements into another crystal's structure, and relaxing or resizing it with learned potentials"}, "values": {"sites": {"Ca1": {"Vzz_1e21_V_per_m2": 1.24, "asymmetry": 0.69, "isotope": "43Ca", "quadrupole_coupling_size_MHz": 1.22, "highest_NQR_line_MHz": 0.249}, "Ca2": {"Vzz_1e21_V_per_m2": -2.64, "asymmetry": 0.42, "isotope": "43Ca", "quadrupole_coupling_size_MHz": 2.6, "highest_NQR_line_MHz": 0.547}, "Ca3": {"Vzz_1e21_V_per_m2": -2.97, "asymmetry": 0.56, "isotope": "43Ca", "quadrupole_coupling_size_MHz": 2.93, "highest_NQR_line_MHz": 0.607}, "Ac": {"Vzz_1e21_V_per_m2": 13.3, "asymmetry": 0.41}, "Ti1": {"Vzz_1e21_V_per_m2": -1.14, "asymmetry": 0.76, "Vzz_axis": "at 68° to its shortest bond (to O)", "isotope": "49Ti", "quadrupole_coupling_size_MHz": 6.78, "highest_NQR_line_MHz": 1.37}, "Ti2": {"Vzz_1e21_V_per_m2": -1.19, "asymmetry": 0.56, "Vzz_axis": "at 56° to its shortest bond (to O)", "isotope": "49Ti", "quadrupole_coupling_size_MHz": 7.09, "highest_NQR_line_MHz": 1.47}, "O1": {"Vzz_1e21_V_per_m2": 1.41, "asymmetry": 0.45, "isotope": "17O", "quadrupole_coupling_size_MHz": 0.875, "highest_NQR_line_MHz": 0.253}, "O2": {"Vzz_1e21_V_per_m2": 1.22, "asymmetry": 0.95, "isotope": "17O", "quadrupole_coupling_size_MHz": 0.756, "highest_NQR_line_MHz": 0.202}, "O3": {"Vzz_1e21_V_per_m2": -1.59, "asymmetry": 0.97, "isotope": "17O", "quadrupole_coupling_size_MHz": 0.983, "highest_NQR_line_MHz": 0.261}, "O4": {"Vzz_1e21_V_per_m2": 2.0, "asymmetry": 0.45, "isotope": "17O", "quadrupole_coupling_size_MHz": 1.24, "highest_NQR_line_MHz": 0.358}, "O5": {"Vzz_1e21_V_per_m2": -1.33, "asymmetry": 0.82, "isotope": "17O", "quadrupole_coupling_size_MHz": 0.822, "highest_NQR_line_MHz": 0.224}, "O6": {"Vzz_1e21_V_per_m2": 1.32, "asymmetry": 0.43, "isotope": "17O", "quadrupole_coupling_size_MHz": 0.819, "highest_NQR_line_MHz": 0.238}, "O7": {"Vzz_1e21_V_per_m2": -1.73, "asymmetry": 0.96, "isotope": "17O", "quadrupole_coupling_size_MHz": 1.07, "highest_NQR_line_MHz": 0.284}, "O8": {"Vzz_1e21_V_per_m2": -1.67, "asymmetry": 0.89, "isotope": "17O", "quadrupole_coupling_size_MHz": 1.03, "highest_NQR_line_MHz": 0.279}}}, "ground_state": {"method": "r²SCAN+U", "program": "dft", "energy_above_hull_meV_per_atom": 5, "magnetic_order": "ferromagnetic", "kind_of_order_is_decided_in_this_method": false}, "notes_on_the_results": {"notes": ["At Ti1, a coarser mesh of k-points changes the gradient by 9%.", "At Ti2, a coarser mesh of k-points changes the gradient by 10%.", "At Ca1, Ca2, Ca3, Ac, O1, O2, O3, O4, O5, O6, O7 and O8, a coarser mesh of k-points may change the gradient by up to a quarter, or by 0.04 × 10²¹ V/m² where it is small.", "Where the asymmetry is near 1, Vzz's sign and axis say little.", "The remaining notes are on the crystal's structure and ground state.", "The magnetic order is undecided, since the lowest states are too close to rank with confidence.", "The electrons with a U may settle in several states, and this is the lowest that a search found in this cell.", "The ground state's Fermi level lies about 0.7 eV above a gap of about 2.7 eV, with 1 electron between them for every 20 atoms.", "The crystal comes out as a metal with its U, which suits insulators: a U favours moments, and an order of charges or orbitals that would open a gap can be missed."]}, "run_times": {"this_property": ["r²SCAN+U single point with electric field gradients, 2 runs (20 atoms, spin-polarised): 3.4 min (392 k-points) and 5.9 min (768 k-points) on 16 vCPUs (Intel Xeon)."]}}